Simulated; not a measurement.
{"formula": "ScIr3Si7", "space_group": "R-3c", "property": "Seebeck coefficient against doping and temperature", "of": {"carriers": "electrons"}, "method": {"name": "Boltzmann equation at a constant relaxation time, on HSE06's bands with spin–orbit coupling, as our own script fitted them to its levels and r²SCAN's", "program": "The DFT code and BoltzTraP2 26.3.1", "known_error": "In our tests on five undoped semimetals at 300 K, it had the wrong sign in two, and missed the measured coefficients by 8 to 79 μV/K, while it gave another, Fe₂VAl, a false gap of about 1 eV. In later tests with the DFT code on ScAs and WSi₂, whose bands overlap by over 1 eV, it had the right signs, and missed their small coefficients by up to 7 μV/K. Our only test on a doped crystal whose bands overlap by over 0.1 eV in r²SCAN was Cu₃SbSe₄, which is really a semiconductor, and there it missed measured coefficients by up to 370 μV/K."}, "notes": ["BoltzTraP2 interpolated the bands from 271 k-points that symmetry leaves distinct, and misses further points near the edges by about 4 meV.", "Each mass is that of one parabolic band with as many electrons and the same conductivity or Seebeck coefficient. Those are of the electrons alone, and count the undoped crystal's own among them.", "The values without an axis are for grains of all orientations side by side.", "While one sign of carrier conducts, the coefficient depends on how the relaxation time changes with energy, and not on its length. The second set of values has scattering in proportion to the density of states, which in doped crystals missed measurements by more, nearly always falling short, and sometimes had the wrong sign. Among undoped semimetals it had the measured sign in CoSi, NbP, NbAs, TaAs and ScAs, but on r²SCAN's bands not in Fe₂VAl.", "Doping only moves the Fermi level in the static crystal's bands, which is crude at 10²¹ per cm³. Phonon drag and polarons are left out, and whether the crystal can be so doped or so heated isn't calculated."], "caution": "Some of these results are doubtful; see the notes after them.", "structure": {"cell": {"a": 7.522, "c": 19.907}, "sites": [["Sc", "6b", 0, 0, 0], ["Ir", "18e", 0.3238, 0, 0.25], ["Si", "6a", 0, 0, 0.25], ["Si", "36f", 0.0119, 0.2011, 0.1376]], "relaxed_in": "r²SCAN", "starting_structure": "a measured one from the Crystallography Open Database"}, "values": {"net_doping_per_cm3": [1e+18, 1e+19, 1e+20, 1e+21], "seebeck_coefficient_microvolt_per_K": {"300 K": [-43, -64, -107, -46], "600 K": [-36, -50, -128, -79], "900 K": [-20, -29, -94, -104]}, "seebeck_coefficient_with_scattering_by_density_of_states_microvolt_per_K": {"300 K": [72, 76, 19, 3], "600 K": [58, 61, 68, 8], "900 K": [51, 52, 64, 36]}, "seebeck_coefficient_by_axis_microvolt_per_K": {"a": {"300 K": [-70, -90, -114, -47], "600 K": [-63, -78, -146, -78], "900 K": [-40, -49, -115, -101]}, "c": {"300 K": [17, 2, -75, -41], "600 K": [27, 19, -60, -82], "900 K": [29, 24, -28, -118]}}, "conductivity_over_relaxation_time_1e18_per_ohm_m_s": {"300 K": [3.1, 3.3, 7.0, 38], "600 K": [5.3, 5.3, 7.5, 34], "900 K": [7.9, 7.9, 8.9, 29]}, "conductivity_over_relaxation_time_by_axis_1e18_per_ohm_m_s": {"a": {"300 K": [3.3, 3.6, 8.5, 49], "600 K": [5.5, 5.7, 8.9, 43], "900 K": [8.4, 8.5, 10, 36]}, "c": {"300 K": [2.9, 2.8, 3.9, 18], "600 K": [4.7, 4.6, 4.8, 16], "900 K": [6.7, 6.6, 6.4, 15]}}, "undoped_seebeck_coefficient_microvolt_per_K": {"300 K": -40, "600 K": -34, "900 K": -20}, "undoped_seebeck_coefficient_with_scattering_by_density_of_states_microvolt_per_K": {"300 K": 71, "600 K": 58, "900 K": 50}, "undoped_seebeck_coefficient_by_axis_microvolt_per_K": {"a": {"300 K": -67, "600 K": -61, "900 K": -39}, "c": {"300 K": 18, "600 K": 28, "900 K": 29}}, "undoped_conductivity_over_relaxation_time_1e18_per_ohm_m_s": {"300 K": 3.1, "600 K": 5.3, "900 K": 7.9}, "undoped_conductivity_over_relaxation_time_by_axis_1e18_per_ohm_m_s": {"a": {"300 K": 3.2, "600 K": 5.5, "900 K": 8.4}, "c": {"300 K": 2.9, "600 K": 4.7, "900 K": 6.7}}, "undoped_carriers_of_each_sign_per_cm3": {"300 K": 1.8e+19, "600 K": 3.6e+19, "900 K": 6.7e+19}, "fermi_level_above_the_conduction_band_bottom_eV": {"300 K": [-0.01, 0.0, 0.06, 0.23], "600 K": [-0.05, -0.04, 0.02, 0.21], "900 K": [-0.09, -0.08, -0.03, 0.18]}, "conductivity_mass_in_electron_masses": {"300 K": [0.44, 0.44, 0.47, 0.73], "600 K": [0.54, 0.54, 0.57, 0.83], "900 K": [0.7, 0.7, 0.72, 0.98]}, "seebeck_mass_in_electron_masses": {"300 K": [1.1, 1.1, 1.2, 1.5], "600 K": [1.3, 1.3, 1.3, 1.4], "900 K": [1.3, 1.3, 1.4, 1.4]}, "highest_power_factor_over_relaxation_time_1e10_W_per_m_K2_s": {"300 K": 10, "600 K": 26, "900 K": 33}, "doping_at_that_power_factor_per_cm3": {"300 K": 3e+20, "600 K": 5e+20, "900 K": 7e+20}, "seebeck_coefficient_at_that_power_factor_microvolt_per_K": {"300 K": -80, "600 K": -112, "900 K": -118}, "with_a_coefficient_of_at_least_100_microvolt_per_K": {"highest_power_factor_over_relaxation_time_1e10_W_per_m_K2_s": {"300 K": 9.2}, "doping_at_that_power_factor_per_cm3": {"300 K": 1e+20}, "seebeck_coefficient_at_that_power_factor_microvolt_per_K": {"300 K": -100}}, "overlap_of_these_bands_eV": 0.1}, "ground_state": {"method": "r²SCAN", "program": "dft", "energy_above_hull_meV_per_atom": 0, "magnetic_order": "none"}, "notes_on_the_results": {"notes": ["The bands are r²SCAN's, corrected by a fit to HSE06's own levels at 34 k-points. Near the edges the fit misses a point that is left out of it by about 5 meV, on average.", "The bands have an overlap of 0.10 eV, against an overlap of 0.32 eV in r²SCAN with spin–orbit coupling. A narrow gap or an overlap can change much with the method, and these results with it.", "Within 0.3 eV of their bottom, the conduction bands have minima at the zone-boundary point k = (0, 0.5, 1) (3 valleys). Here k is in the reciprocal axes of the conventional cell. Valleys with a barrier of under 15 meV between them count as one.", "If the real crystal has a gap, even HSE06 may leave it too narrow or closed, since the structure was relaxed without one, which can move the bonds that set it.", "The undoped crystal's own electrons and holes change the coefficient by 10 μV/K or more up to 10²⁰ per cm³ at 300 K, up to 10²⁰ at 600 K and up to 10²⁰ at 900 K, and the second set's often at heavier doping and lower temperature too. Those values hang on the overlap, and on giving electrons and holes the same relaxation time.", "The undoped values hang on the overlap, and the coefficient above all on the assumption that electrons and holes have the same relaxation time. At 300, 600 and 900 K the two sets disagree even in its sign, so the bands alone don't settle it.", "The highest power factor is sought among the dopings of 10¹⁷ to 10²¹ per cm³ that give the coefficient the carriers' own sign, and leave the Fermi level within 0.5 eV of the overlap. At 300 K its coefficient is under 100 μV/K in size, so the carriers' own conduction of heat would leave a poor thermoelectric."]}, "run_times": {"this_property": ["r²SCAN+SOC single point with band energies, 11 runs (22 atoms, 196 k-points): from 27 s (bands at 3 k-points) to 91 s (bands at 64 k-points) on 16 vCPUs (AMD EPYC), summing to 11 min.", "Gaussian-process model of a hybrid's correction to the bands, 3 runs: 1 to 2 s each on 4 vCPUs (AMD EPYC), summing to 5 s.", "HSE06+SOC single point with band energies, 4 runs (22 atoms, 16 k-points, light settings): from 3.8 min (bands at 6 k-points) to 12 min (bands at 9 k-points) on 32 vCPUs (AMD EPYC), summing to 32 min.", "BoltzTraP2, band interpolation and Boltzmann transport (22 atoms, 11 bands, 271 irreducible k-points): 8 s on 4 vCPUs (AMD EPYC).", "BoltzTraP2, band interpolation and search for valleys (22 atoms, 11 bands, 271 irreducible k-points): 6 s on 4 vCPUs (AMD EPYC).", "Together these used 20 vCPU-hours."]}}